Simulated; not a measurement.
{"property": "core-level binding energies and their shifts (XPS)", "surface": "hydroxylated monoclinic HfO₂(-111), with 2.3 terminal OH and 2.3 bridging OH per nm²", "species": "Br2 (bromine), adsorbed whole. 1 of its Br is bonded to 1 Hf of the surface. It accepts 1 hydrogen bond.", "structure_from": "r²SCAN+rVV10 in our DFT code relaxed it, after a search with a learned potential. It's the lowest structure found in which the adsorbate stays whole, and its reactions, which may lead lower, weren't searched for. In that functional it lies at -0.93 eV from the clean slab and the free adsorbate.", "series": ["Core levels after adsorption of the halogens on hydroxylated monoclinic HfO₂(-111), with 2.3 terminal OH and 2.3 bridging OH per nm², changing the halogen", "Core levels after adsorption of Br2 on hydroxylated crystalline oxides, changing the oxide", "Core levels after adsorption of Br2 on the metals, nitrides and oxides that meet in selective deposition, changing the surface", "Core levels after adsorption of Br2 on monoclinic HfO₂(-111), changing how the surface is ended"], "slab": "The slab was cut from the bulk crystal, with 3 trilayers, of which the lowest is held. Water was split on it, at places that were sought with the learned potential PET-MAD and ranked in r²SCAN+rVV10. Its back has the same ending, which is held too. Here its cell has 12 H, 78 O, 36 Hf and 2 Br in all, on 1.31 nm², which makes 0.76 of the added species per nm². A terminal OH can lean over to bridge two Hf at almost no change of energy, so an adsorbate can move it. On the like face of ZrO₂ every OH is bridging.", "definition": "A binding energy is the energy that takes one electron out of that atom's core shell, with the other electrons relaxed and the nuclei held, as in the main line of an X-ray photoelectron spectrum (XPS). It counts from the clean face's vacuum level, with the substrate's own lines held where they are on the clean face, as spectra are aligned in practice. A measured spectrum counts from the sample's Fermi level, and so lies several eV lower, so it's the distances between the lines here, the substrate's included, that compare with one. A shift is this line less the other, so that a positive one is a higher binding energy. Its initial-state part is the change in the depth of the shell's Kohn–Sham level without a hole, and its final-state part is the rest, which is negative where the hole is better screened. Satellites, multiplets and vibrations are left out.", "method": "Plane-wave PAW DFT in VASP 6.6.1, in r²SCAN, HSE06 and PBEsol, all on that one structure, with a cutoff of 450 eV, real-space projectors, Gaussian smearing of 0.05 eV, the Γ point, and the Coulomb kernel cut off across the vacuum. The PAW files are H, O, Hf_sv_GW and Br_GW. Each energy is the difference of two self-consistent total energies, with and without the hole (ΔSCF). The hole is spherical and has no spin, and the rest of the core is frozen. The runs have no spin. The electron leaves the slab. Our own classical correction turns the thin slab, with a hole in every cell, into a thick solid with one hole. It treats the hole as a charge in a layered dielectric (after Komsa and Pasquarello, Phys. Rev. Lett. 110, 095505, 2013), whose permittivity is the slab's own answer to a field in r²SCAN. With a hole the bands' fillings are held, with few or no empty bands, so VASP's warnings of too few bands and of their order are expected. The energy is minimised until a step gains under 3 meV, or for at most 16 steps (twice, if those still gain over 30), in PBEsol from the ground state's orbitals, and then in each other functional from the last one's. That aims at the state which grows out of the ground state, though where the hole pulls an empty level down, electrons can drift into it. Charges are Bader's, from critic2, and count the hole's own. They're only a rough guide to a shift, since a hole makes its atom's basin swell, and the border between two atoms of one element moves easily. So a species' gain of Bader electrons overstates what the hole draws from the slab, most of all where its atom is bonded to the surface. A bond here is a distance within about 0.4 Å of the sum of two covalent radii.", "scale": "The calculation gives only differences, so each functional is made to match one measured line of each element, which no shift depends on: Br 3d5/2 at 77.36 eV in HBr gas (as given by Beach, 1985); Hf 4f7/2 at 14.2 eV from the Fermi level in hafnium (as given by the X-Ray Data Booklet), with HSE06 made to match r²SCAN on HfCl4 gas instead; O 1s at 539.9 eV in H2O gas (as given by Ozaki et al., 2016). ", "known_errors": "Our lab check was on OH, water and small molecules on oxides, half of them on TiO₂. r²SCAN missed 14 measured shifts between two lines of one element in one sample by 0.30 eV on average, or 11% of their mean size (HSE06 by 0.31 eV and PBEsol by 0.29 eV), and by 1.1 at most, and had the right sign in 14 of the 14 of 0.2 eV or more. It missed 4 distances between lines of unlike elements by 0.34 eV on average, or 0.16% (HSE06 by 0.26 eV and PBEsol by 0.53 eV), and by 0.5 at most. That met our own marks. It had no case like this one, with such a species on this sort of substrate, so these values' errors may be larger. A transition metal's own line in a compound is less sure: r²SCAN missed 6 measured shifts of Ti, Cr, Fe and Co between gases by 0.45 eV on average, or 18% (HSE06 by 0.30 eV). The scale of Hf is set in a metallic crystal, and carries over to other materials less well. On such scales r²SCAN's binding energies of gases were off from measurements by -0.1 to +0.1 eV for Sn, -1.2 to -0.3 eV for Ti, -1.1 to -0.3 eV for Cr, +0.3 to +0.4 eV for Fe and +0.2 to +0.9 eV for Co (at most 0.3%), and no other element was tested. A distance between such a line and another element's has that error too, and shifts between like compounds should be surer. On the molecules by which we chose the PAW files, r²SCAN's shifts differed on average from those of all-electron PySCF, whose whole core relaxes, by 0.08 eV for Br (3%; 4 molecules; 0.01 eV in the final-state part alone), 0.04 eV for Hf (2%; 3 molecules; 0.25 eV in the final-state part alone) and 0.03 eV for O (2%; 8 molecules; 0.05 eV in the final-state part alone). In tests on a few insulators and semiconductors, a line moved by 0.03 eV on average and 0.16 at most with the holes twice as far apart, at the same coverage (21 holes, in PBEsol); by 0.03 eV on average and 0.10 at most with a thicker slab (9 holes, in PBEsol); by 0.01 eV on average and 0.08 at most with a finer k-mesh (15 holes, in PBEsol); by 0.03 eV on average and 0.13 at most with a cutoff of 600 eV and exact projectors (9 holes, in r²SCAN). Between our thin slabs of one compound, the distance of the substrate's own lines from each other varies by up to about 0.4 eV (0.7 in SrTiO₃). No shift of a surface species from a free molecule was checked against measurements, and such a one also has the error of the face's vacuum level. The lines are for this coverage, and include the field of the species in the other cells. In three PBEsol tests outside metals, a quarter of the coverage moved a line by 0.14 to 0.37 eV, or 14 to 27% of the species' change to the vacuum level. A line also depends on its structure: bonds 0.02 Å shorter moved one molecule's Hf 4f by 0.22 eV.", "substrate": {"about": "Its own lines are of a hole on one atom near the clean slab's middle, which is only 5 Å under its outermost atoms, moved by their initial-state shifts to the mean of that element's atoms there.", "binding_energy_eV": {"Hf 4f7/2": {"r²SCAN": 21.33, "HSE06": 21.31, "PBEsol": 20.97}, "O 1s": {"r²SCAN": 535.2, "HSE06": 535.2, "PBEsol": 535.35}}, "standard_deviation_of_those_atoms'_levels_in_r²SCAN_eV": {"Hf": 0.05, "O": 0.21}, "electronic_permittivity_in_the_slab's_middle_in_r²SCAN": 4.5, "change_of_the_vacuum_level_from_the_clean_face's_in_r²SCAN_eV": 0.26}, "lines": [{"line": "Br 3d5/2", "atom": "Br1", "which_is": "Br in Br2, bonded to Br, and to Hf of the surface", "atoms_like_it_with_itself": 1, "bond_lengths_ang": {"Br": [2.39], "surface Hf": [3.2]}, "height_over_the_clean_face's_outermost_heavy_atom_ang": 1.1, "doubt": "Its energy was slow to settle, probably as electrons drifted into a level that the hole pulls down. So every functional's value may include some or all of that transfer, and a measured line may be split, or lie higher. ", "binding_energy_eV": {"r²SCAN": 75.47, "HSE06": 75.67, "PBEsol": 75.39}, "shifts": [{"from": "free Br2's Br bonded to Br", "eV": {"r²SCAN": -2.0, "HSE06": -1.78, "PBEsol": -2.08}, "initial-state_part_in_r²SCAN_eV": -0.16, "final-state_part_in_r²SCAN_eV": -1.84}], "in_r²SCAN": {"bader_charge_without_and_with_the_hole_e": [0.06, 0.44], "species'_gain_of_bader_electrons_with_the_hole": 0.34, "correction_for_the_hole's_images_already_included_eV": 2.67}}, {"line": "Br 3d5/2", "atom": "Br2", "which_is": "Br in Br2, bonded to Br", "atoms_like_it_with_itself": 1, "bond_lengths_ang": {"Br": [2.39]}, "hydrogen_bonds": ["accepted from O, 2.48 Å from the H"], "height_over_the_clean_face's_outermost_heavy_atom_ang": 2.3, "binding_energy_eV": {"r²SCAN": 74.51, "HSE06": 74.62, "PBEsol": 74.48}, "shifts": [{"from": "free Br2's Br bonded to Br", "eV": {"r²SCAN": -2.97, "HSE06": -2.82, "PBEsol": -2.99}, "initial-state_part_in_r²SCAN_eV": -1.04, "final-state_part_in_r²SCAN_eV": -1.93}], "in_r²SCAN": {"bader_charge_without_and_with_the_hole_e": [-0.19, 0.29], "species'_gain_of_bader_electrons_with_the_hole": 0.36, "correction_for_the_hole's_images_already_included_eV": 2.75}}, {"line": "Hf 4f7/2", "atom": "Hf3", "which_is": "surface Hf bonded to 6 O, and to Br of the species", "atoms_like_it_with_itself": 1, "bond_lengths_ang": {"O": [2.01, 2.11, 2.12, 2.14, 2.15, 2.25], "species Br": [3.2]}, "height_over_the_clean_face's_outermost_heavy_atom_ang": -1.9, "binding_energy_eV": {"r²SCAN": 21.48, "HSE06": 21.49, "PBEsol": 21.11}, "shifts": [{"from": "the substrate's own line", "eV": {"r²SCAN": 0.16, "HSE06": 0.19, "PBEsol": 0.14}, "initial-state_part_in_r²SCAN_eV": 0.13, "final-state_part_in_r²SCAN_eV": 0.03}], "in_r²SCAN": {"bader_charge_without_and_with_the_hole_e": [2.63, 2.75], "correction_for_the_hole's_images_already_included_eV": 2.32}}], "agreement_of_the_functionals": {"shifts_whose_sign_they_agree_on": 3, "shifts_whose_sign_they_disagree_on": 0, "their_mean_span": "0.17 eV, or 10% of the shifts' mean size"}, "clean_face's_top_atoms'_binding_energies_in_r²SCAN_eV": ["Hf bonded to 7 O, 1.9 Å deep: 21.28", "Hf bonded to 7 O, 2.2 Å deep: 21.59", "Hf bonded to 6 O, 1.9 Å deep: 21.52"], "structure": {"about": "In Å, with z along the outward normal. The atoms with lines are numbered, and the rest of the species and the slab's nearest atoms follow.", "cell_ang": [[11.87, 0.0, 0.0], [-4.945, 11.033, 0.0], [0.0, 0.0, 24.0]], "atoms": ["Br1 0.00 0.00 0.00", "Br2 -1.79 1.07 1.17", "Hf3 -1.04 0.57 -2.97", "O -0.99 0.35 -4.97", "O 0.99 1.15 -2.92", "O -2.29 -1.00 -2.29", "O 0.08 -1.25 -3.07", "O -1.47 2.61 -2.45", "O -3.11 1.02 -3.74", "O 1.76 -1.10 -1.07", "H -3.11 2.29 -0.53", "H 2.52 -1.04 -0.49", "H 0.99 -2.91 -1.29", "Hf 2.07 -0.68 -3.11", "O -3.87 2.39 -1.13", "Hf -2.77 1.16 -5.84", "Hf -4.07 -0.96 -3.33", "Hf -1.20 -2.84 -2.81", "Hf -3.55 2.97 -3.03"]}, "run_times": ["the ground state of a slab in VASP, in PBEsol and then r²SCAN and then HSE06, with its answer to a field (128 atoms): 3,308 s on 16 vCPUs (Intel Xeon).", "a core hole of a slab in VASP, in PBEsol and then r²SCAN and then HSE06, 3 runs (128 atoms): 2,205 to 2,529 s each on 16 vCPUs (AMD EPYC)."]}